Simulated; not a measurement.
{"formula": "Ba5Y2Al2ZrO13", "space_group": "P6_3/mmc", "property": "relaxed structure and formation energy", "method": {"name": "r²SCAN", "program": "dft", "known_error": "On oxides and halides in our tests, it missed measured formation enthalpies by 0.07 eV per atom and volumes by 1% on average. Its competing phases and elements may have used any of our builds. Put on one zero, their energies agreed within 0.13 meV per atom in nine of ten, but about one magnetic run in fifty ended in another state."}, "notes": ["The hull is built from a list of measured and predicted phases of these elements, in the same method. Most of those were relaxed by a learned potential and then loosely by DFT, which in a few left the potential's cell as it was.", "In our tests the cohesive energies of 22 transition metals missed by 0.4 eV per atom on average, and a compound carries its elements' errors in proportion.", "A label such as Ba1 counts that element's sites, in the structure's order.", "Our list of phases has no other structure of this formula, so none was compared.", "The relaxed crystal is itself among the listed phases, one from the Materials Project.", "The gap in r²SCAN is typically 20 to 30% too narrow, by our tests."], "caution": "Some of these results are doubtful; see the notes after them.", "values": {"formation_energy_eV_per_atom": -3.391, "energy_above_hull_meV_per_atom": 15, "cohesive_energy_eV_per_atom": 6.36, "band_gap_eV": 2.98, "gap_is_direct": true, "least_direct_gap_eV": 2.98, "density_g_per_cm3": 5.22, "volume_Å3_per_atom": 16.84, "magnetic_order": "none", "dimensions_of_bonding": 3, "is_polar": false, "nearest_neighbours_Å": {"Al–O": 1.72, "Zr–O": 2.09, "Y–O": 2.23, "Ba–O": 2.75}, "neighbours": {"Ba1": "9 O (6 at 2.90 and 3 at 3.45 Å)", "Ba2": "9 O (3 at 2.75 and 6 at 3.04 Å)", "Ba3": "12 O (3 at 2.89, 6 at 3.00 and 3 at 3.38 Å) [BaO₁₂ cuboctahedron]", "Y": "6 O (3 at 2.23 and 3 at 2.25 Å) [YO₆ octahedron, angles 87 to 93°]", "Al": "4 O (1 at 1.72 and 3 at 1.76 Å) [AlO₄ tetrahedron]", "Zr": "6 O at 2.09 Å [ZrO₆ octahedron]", "O1": "2 Al at 1.72 Å (180° apart) and 3 Ba at 3.45 Å", "O2": "1 Zr at 2.09 Å, 1 Y at 2.23 Å and 4 Ba (1 at 2.75, 1 at 2.89 and 2 at 3.00 Å)", "O3": "1 Al at 1.76 Å, 1 Y at 2.25 Å and 4 Ba (1 at 2.90, 2 at 3.04 and 1 at 3.38 Å)"}, "shortest_distances_of_other_pairs_Å": {"Ba–Zr": 3.43, "Al–Al": 3.45, "Ba–Al": 3.51, "Ba–Y": 3.55, "Y–Al": 3.96}, "lowest_mixture_of_other_formulas": [{"formula": "Ba2YAlO5", "space_group": "P2_1/c", "share_of_atoms": 0.783, "formation_energy_eV_per_atom": -3.353, "structure_is_by_analogy": true}, {"formula": "BaZrO3", "space_group": "Pm-3m", "share_of_atoms": 0.217, "formation_energy_eV_per_atom": -3.596, "structure_is_from": "the Materials Project"}], "energy_above_that_mixture_meV_per_atom": 15}, "structure": {"cell": {"a": 5.976, "c": 25.048}, "sites": [["Ba", "2c", "1/3", "2/3", 0.25], ["Ba", "4e", 0, 0, 0.137], ["Ba", "4f", "1/3", "2/3", 0.5412], ["Y", "4f", "1/3", "2/3", 0.104], ["Al", "4f", "1/3", "2/3", 0.6812], ["Zr", "2a", 0, 0, 0], ["O", "2d", "1/3", "2/3", 0.75], ["O", "12k", 0.1621, 0.3242, 0.05], ["O", "12k", 0.4943, 0.9886, 0.6585]], "relaxed_in": "r²SCAN", "before_relaxation": {"source": "a calculated one from the Materials Project", "space_group": "P6_3/mmc", "cell": {"a": 6.048, "c": 25.334}, "sites": [["Ba", "2c", "1/3", "2/3", 0.25], ["Ba", "4e", 0, 0, 0.1368], ["Ba", "4f", "1/3", "2/3", 0.5414], ["Y", "4f", "1/3", "2/3", 0.1042], ["Al", "4f", "1/3", "2/3", 0.6813], ["Zr", "2a", 0, 0, 0], ["O", "2d", "1/3", "2/3", 0.75], ["O", "12k", 0.1622, 0.3244, 0.0501], ["O", "12k", 0.4942, 0.9884, 0.6587]]}}, "notes_on_the_results": {"notes": ["A learned potential took the relaxation's first steps, and DFT finished it. Its relaxation looked for no distortion of lower symmetry, except any that an order of spins or orbitals brings. A separate calculation of its harmonic phonons, in the same method, gave an imaginary mode. That may mean that the crystal would distort at 0 K. These values are for the structure as given.", "Through its 9 O, Ba1 shares faces with 2 Y, edges with 6 Ba and 6 Al, and corners with 12 Ba. Through its 9 O, Ba2 shares faces with 3 Ba, 3 Y and 1 Zr, edges with 3 Ba and 3 Al, and corners with 9 Ba. Through its 12 O, Ba3 shares faces with 6 Ba, 4 Y, 1 Al and 3 Zr, and corners with 12 Ba. Through its 6 O, Y shares faces with 8 Ba, and corners with 3 Al and 3 Zr. Through its 4 O, Al shares a face with 1 Ba, edges with 6 Ba, and corners with 3 Y and 1 Al (Al–O–Al 180°). Through its 6 O, Zr shares faces with 8 Ba, and corners with 6 Y.", "The formation energy is relative to bcc Ba, hcp Y (ferromagnetic in r²SCAN, unlike the real metal; the moments lower that metal by about 40 meV per Y atom), fcc Al, ω-Zr (lower in r²SCAN than its usual form) and O₂ molecules.", "No moments survive from a start with parallel spins.", "The band gap is direct, at Γ."]}, "run_times": {"relaxation_and_ground_state": ["The learned potential PET-MAD, first guess at the structure, which DFT may not use (46 atoms): 15 s on 4 vCPUs (AMD EPYC).", "r²SCAN single point, 2 runs (46 atoms): 12 s (16 k-points, spin-polarised) and 17 s (98 k-points) on 16 vCPUs (AMD EPYC).", "r²SCAN relaxation (46 atoms, 16 k-points, 6 steps): 14 s on 16 vCPUs (AMD EPYC).", "r²SCAN single point with band energies (46 atoms, 16 k-points, bands at 26 k-points): 23 s on 16 vCPUs (AMD EPYC).", "r²SCAN single point with band energies (46 atoms, 16 k-points, bands at 3 k-points): 19 s on 4 vCPUs (AMD EPYC).", "Together these used 20 vCPU-minutes."]}}